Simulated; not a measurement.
{"fragment": "SiHOH", "formula": "SiH2O", "face": "Mo(111)", "about": "Part of a network of reactions for the thermal atomic layer deposition of Mo on itself. The slab was cut from the crystal at rev-vdW-DF2's lattice (a = 3.149 Å), and is 9.7 Å thick, with its lowest 50% of atoms held. In rev-vdW-DF2 its surface energy is 8% above that of the lowest face that was tried, (110). In rev-vdW-DF2's tests of this slab with Cl, CO and an adatom, a finer k-mesh than the energies' moved an energy of adsorption by up to 0.03 eV (1.5%), a wider cell (where the site was the same) by 0.010 eV (0.6%), and more held layers by 0.06 eV (3.7%), where the percentages are of those energies' mean size.", "method": "Plane-wave PAW DFT. rev-vdW-DF2 made the structures and vibrations, from starts that learned potentials proposed, and r²SCAN+rVV10, optB88-vdW and RPBE are single points on those structures. optB88-vdW is close kin to rev-vdW-DF2, so their agreement shows little, and RPBE has no dispersion, so it binds large fragments too weakly. A star marks what is adsorbed. Each fragment is alone in its cell on a clean face, where a film that grows is crowded and rough. Energies are electronic, with no zero-point energy unless they say so. The slab is Mo84, with its lowest 42 atoms held, in a cell of 1.20 nm² by 25 Å, with a dipole correction. Its k-mesh is 2×2 shifted for structures and 3×3 shifted for energies, which are extrapolated from a Gaussian smearing of 0.2 eV. Each energy had a search for lower electronic states. rev-vdW-DF2's also tested for a magnet, and the other methods have spin only where it found one. Free molecules and solids were relaxed in rev-vdW-DF2 too, in cells and meshes of their own, and each method has one cutoff for them and the slab. Atoms count as bonded within 1.22 times the sum of their covalent radii plus 0.1 Å, and hollows of different stacking aren't told apart. Wavenumbers are with the slab held still, so by the reduced mass the stretch of a bond to one of its atoms is too low, by up to about half where that atom is much the lighter.", "search": "The learned potential PET-MAD relaxed 40 starts, which were made by docking it at random sites. It then tried 16 changes to the lowest. Another learned potential relaxed 96 more starts. DFT relaxed 2 of the proposed structures.", "known_errors": ["Against 9 binding energies of H, O and small molecules on Ru, Rh and Ir, derived from measurements, the mean absolute error was 0.33 eV (29% of the mean size) in rev-vdW-DF2, 0.49 (43%) in r²SCAN+rVV10, 0.33 (29%) in optB88-vdW and 0.29 (25%) in RPBE. In rev-vdW-DF2, all of them were too strong. RPBE's error is mostly that of NH₃ and two alkanes, which it binds too weakly or not at all. In rev-vdW-DF2, 7 differences between them of over 0.2 eV (0.61 on average) were 25% off, and 100% had the right sign. So rev-vdW-DF2 missed our pass mark (0.2 eV and 25%, with differences under 50% off and 85% right in sign). Trends between faces are barely tested. No measured case had a halogen, a precursor or a large ligand, or was on Mo or a compound.", "A random 75 early fragments were searched again, about three times as hard and from another seed. In rev-vdW-DF2 that found a state over 0.1 eV lower (3% of a mean formation energy) in 6 of them, by at most 0.8 eV. The larger ones among them had had about 50 to 65 starts on PET-MAD, where later ones have 112."], "first_starts_that_became_something_else_on_PET-MAD": {"SiOH* + H*": 27, "OH* + H* + Si*": 2, "OH* + SiH*": 1}, "formation_energy_eV": {"reaction": "H2O(g) + SiH4(g) → SiHOH* + 2 H2(g)", "rev-vdW-DF2": -3.02, "r²SCAN+rVV10": -3.34, "optB88-vdW": -2.87, "RPBE": -2.29, "range": "1.05 eV, 36% of their mean size (0.47 eV without RPBE)", "signs": "agree"}, "in_rev-vdW-DF2": {"bonded": "O to 1 Mo; Si to 7 Mo; H to 1 Mo", "bonds_to_the_slab_Å": {"O1–Mo(s)": [2.25], "Si3–Mo(s)": [2.52, 2.56, 2.68, 2.87, 2.92, 3.05, 3.17], "H4–Mo(s)": [1.9]}, "own_bonds_Å": {"O1–H2": 0.98, "O1–Si3": 1.79, "Si3–H4": 1.68}, "bader_charge_e": -0.66, "bader_charges_e": {"O1": -1.35, "H2": 0.56, "Si3": 0.73, "H4": -0.6}, "work_function_eV": {"clean": 4.27, "with_it": 4.18}, "d_band_centre_of_the_bonded_atoms_when_clean_eV": -0.17, "largest_move_of_a_slab_atom_Å": 0.16, "wavenumbers_cm-1": "145 168 218 262 275 503 519 577 836 1197 1298 3570", "poses_and_their_eV_above_it_on_the_structures_mesh": [["O to 1 Mo; Si to 7 Mo; H to 1 Mo", 0.0], ["O to 1 Mo; Si to 3 Mo", 0.95]], "structure_Å": "O1 0.00 0.00 1.94; H2 0.56 -0.60 2.47; Si3 0.92 1.15 0.92; H4 2.35 0.70 1.67; Mo(s) -0.82 -0.97 0.08; Mo(s) 0.88 0.99 -1.60; Mo(s) 2.57 2.95 -0.68; Mo(s) -1.65 1.48 -0.70; Mo(s) 1.71 -1.44 -0.71; Mo(s) 0.04 3.39 0.03; Mo(s) 3.38 0.50 0.09"}, "run_times": ["a search for a fragment's poses with the learned potential PET-MAD (88 atoms): 216 s on 16 vCPUs (AMD EPYC).", "relaxations with a learned potential, and not DFT (88 atoms): 24 s on one shared H100.", "rev-vdW-DF2 relaxation of a slab, 3 runs (84 to 88 atoms): 71 to 116 s each on 16 vCPUs (AMD EPYC, Intel Xeon).", "rev-vdW-DF2 single point on a slab, with a search for lower electronic states, 3 runs (84 to 88 atoms): 55 to 929 s each on 16 vCPUs (AMD EPYC, Intel Xeon).", "r²SCAN+rVV10 single point on a slab, with a search for lower electronic states, 2 runs (84 to 88 atoms): 183 to 460 s each on 16 vCPUs (AMD EPYC, Intel Xeon).", "optB88-vdW single point on a slab, with a search for lower electronic states, 2 runs (84 to 88 atoms): 81 to 293 s each on 16 vCPUs (Intel Xeon).", "RPBE single point on a slab, with a search for lower electronic states, 2 runs (84 to 88 atoms): 168 to 178 s each on 16 vCPUs (Intel Xeon).", "rev-vdW-DF2 force constants of an adsorbate by finite differences in the DFT code (88 atoms): 679 s on 16 vCPUs (AMD EPYC)."]}